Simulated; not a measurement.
{"formula": "CdZn3Se4", "space_group": "P-4m2", "property": "point defect", "of": {"defect": "Mn on Zn's site", "site": ["Zn", "2f", 0.5, 0.5, 0.2616]}, "method": {"name": "r²SCAN+rVV10 supercell at one k-point, searched from several starting structures in PBEsol, corrected for its size, and set against HSE06's band edges", "program": "VASP 6.6.1, with our DFT code for the band edges and the permittivity, and pydefect 0.10.1 for the correction", "known_error": "Twenty-nine levels of Ti to Cu, nearly all in tetrahedral semiconductors, were 0.2 eV from measured ones on average, but both in gaps of over 3.5 eV were 0.8 too high; formation energies were 0.5 eV off for Schottky and Frenkel pairs, nearly all in halides, and a like calculation of neutral oxygen vacancies was 0.8 eV off."}, "notes": ["Charges from +3 to −1 were calculated, in a supercell of 64 atoms whose images lie 11.5 Å apart. There, at one mean-value k-point, away from Γ, VASP relaxed 27 defect structures with PBEsol, and then, with r²SCAN+rVV10, the best at each charge that the defect held. A relaxation stops, often at its first step in the second functional, once it is predicted to gain under 4 meV more in the first or 8 meV in the second, and that gain is counted. One that runs out of steps may have up to 50 meV left. The size correction (after Kumagai and Oba) uses a static permittivity of 9.5 to 9.6 by axis. Of two sites it is on the one that is lowest at a charge of +3, by 0.12 eV in PBEsol. Its other charges were started only there, and on another site its levels may differ.", "Where Mn has a partly filled d or f shell, its levels are less sure, since r²SCAN misplaces such a shell.", "The remaining notes are on the crystal's structure and ground state.", "The gap in r²SCAN+rVV10 is typically 20 to 30% too narrow, by our tests."], "caution": "Some of these results are doubtful; see the notes after them.", "structure": {"cell": {"a": 4.051, "c": 11.604}, "sites": [["Cd", "1a", 0, 0, 0], ["Zn", "1d", 0, 0, 0.5], ["Zn", "2f", 0.5, 0.5, 0.2616], ["Se", "2g", 0, 0.5, 0.1432], ["Se", "2g", 0, 0.5, 0.6192]], "relaxed_in": "r²SCAN+rVV10", "starting_structure": "a calculated one from the Alexandria database"}, "values": {"host_band_gap_eV": 2.11, "stable_charges": [0], "transition_levels": [], "formation_energy_with_fermi_level_at_valence_band_top_eV": {"+1": 0.23, "0": 0.11}, "formation_energy_with_fermi_level_in_mid_gap_eV": 0.11, "growth_for_these_energies": {"favours_the_defect": "most", "chemical_potentials_from_elements_at_0_K_eV": {"Mn": -1.67, "Zn": -1.46}, "in_equilibrium_with": ["the phases into which the crystal would decompose, in its place", "solid CdSe from the Materials Project", "solid MnSe from the Materials Project"]}, "unpaired_electrons": {"0": 5}}, "ground_state": {"method": "r²SCAN+rVV10", "program": "our DFT code", "energy_above_hull_meV_per_atom": 10, "magnetic_order": "none"}, "notes_on_the_results": {"notes": ["Aligned by the mean electrostatic potential, HSE06's valence-band top lies 0.31 eV below r²SCAN+rVV10's, and its conduction-band bottom 0.26 eV above r²SCAN+rVV10's, whose gap is 1.54 eV with the supercell's settings. Unless it is said below, a deep level stays put while those edges move, so its depth changes by that edge's shift.", "The defect is neutral at every Fermi level, with no level in the gap. No positive state was found to be stable in the gap (though the crossing (+1/0) lies only 0.12 eV inside the valence band).", "At a charge of 0, with five unpaired electrons and 97% of the atoms' spin on one Mn, it has 4 Se at 2.52 Å, where Zn had 4 Se at 2.45 Å.", "These energies put the crystal 10 meV per atom above its competing phases of other formulas, which is within the functional's error, so it is taken as level with them, which narrows the chemical potentials' range or fixes them.", "With the Fermi level at the valence-band top, the formation energy is 2.61 eV at a charge of +3. By these runs that charge is never stable, and in a larger cell the defect may not keep it.", "Elemental Mn is taken as antiferromagnetic, body-centred cubic δ-Mn. That came out below α-Mn, the real form at room temperature, in the collinear magnetic orders that we calculated.", "At a charge of +1, where it isn't stable, the last carriers may be the band's own, which only so small a cell holds near the defect. Only the nearest neighbours are listed, so longer bonds may be left out."]}, "run_times": {"this_property": ["Our DFT code, r²SCAN single point, 2 runs (8 atoms): 9 s (50 k-points) and 14 s (196 k-points) on 4 vCPUs (AMD EPYC).", "Our DFT code, r²SCAN single point with band energies, 3 runs (8 atoms): from 7 s (50 k-points, bands at 3 k-points) to 16 s (50 k-points, bands at 58 k-points) on 4 vCPUs (AMD EPYC), summing to 33 s.", "Our DFT code, HSE06 single point (8 atoms, 50 k-points): 25 s on 16 vCPUs (AMD EPYC).", "Our DFT code, r²SCAN DFPT Γ-point phonons, permittivity and Born charges with their ground state (8 atoms, 100 k-points, 324-point k-mesh for the density and further k-points of its own for the field's response): 54 s on 16 vCPUs (AMD EPYC).", "pydefect, finite-size charge corrections, 28 runs: 2 to 3 s each on 4 vCPUs (AMD EPYC), summing to 65 s.", "Its runs, timed or not, include those on the perfect crystal, and any on an element, but not those behind its hull of competing phases."]}}